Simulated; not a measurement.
{"formula": "Ga3HfCl7", "space_group": "Cm", "property": "spin–orbit splittings at the band edges", "method": {"name": "r²SCAN with spin–orbit coupling", "program": "dft", "known_error": "In our tests on 11 semiconductors with no atom heavier than tellurium, r²SCAN's split-off energies were typically 5% under the measured ones (in Carrier and Wei, arXiv:cond-mat/0403409), while its gaps are usually too narrow, and its spin splittings have had only one test against measurement (Sakano et al., arXiv:1205.3005)."}, "notes": ["The bands, and so the gap, were made self-consistent with spin–orbit coupling, with no atom moved.", "Coordinates of k are in the reciprocal axes of the conventional cell.", "The remaining notes are on the crystal's structure and ground state.", "The gap of a halide in r²SCAN+rVV10 is typically 25 to 35% too narrow, by our tests."], "caution": "The crystal's structure or ground state is in some doubt; see the notes after the results.", "values": {"r²SCAN_gap_without_the_coupling_eV": 2.94, "r²SCAN_gap_with_the_coupling_eV": 2.89, "valence_top_at": "zone-boundary point k = (0.5, 0.5, 0)", "conduction_bottom_at": "near k = (0.38, 0.54, −0.31)", "valence_spin_splitting_meV": 0, "valence_spin_splitting_coefficient_α_eV_Å": "under 0.05", "conduction_spin_splitting_meV": 82}, "structure": {"cell": {"a": 9.758, "b": 9.741, "c": 6.732, "beta": 113.3}, "sites": [["Ga", "2a", 0, 0, 0], ["Ga", "4b", -0.0467, 0.2374, 0.548], ["Hf", "2a", 0.4452, 0, 1.0536], ["Cl", "2a", -0.0562, 0, 0.3174], ["Cl", "2a", 0.3016, 0, 0.2926], ["Cl", "2a", 0.5864, 0, 0.8299], ["Cl", "4b", 0.1065, 0.3211, 0.2905], ["Cl", "4b", 0.2779, 0.1803, 0.8432]], "relaxed_in": "r²SCAN+rVV10", "starting_structure": "a calculated one from the Alexandria database"}, "ground_state": {"method": "r²SCAN+rVV10", "program": "dft", "energy_above_hull_meV_per_atom": 83, "magnetic_order": "none"}, "notes_on_the_results": {"notes": ["Without the coupling, neither edge is a threefold level that lies clear of the other bands, so no split-off energy is given.", "Spins at the valence edge: the band's two branches lie within 1 meV of each other. Near the zone-boundary point k = (0.5, 0.5, 0) they have no splitting that is linear in k, or one with a coefficient under 0.05 eV Å. The fit gives about 0.040, which is too small to be resolved here.", "Spins at the conduction edge: the band's two branches lie 82 meV apart. The edge lies 0.177 Å⁻¹ from the zone-boundary point k = (0.5, 0.5, −0.5), where time reversal makes them meet, and 45 meV lower than the band there. The mean of the two branches is lower at the edge too, and without the coupling the edge already lies 0.16 Å⁻¹ from that point. So it has been moved by something besides the splitting, and no linear coefficient describes it. Close to that point the band's branches part by 2αk, with α of 0.42 eV Å roughly along [0 1 2], 0.06 roughly along [2 −1 2], and next to nothing at right angles to both, which doesn't count as the edge's.", "The remaining notes are on the crystal's structure and ground state.", "The crystal's relaxation moved far from the starting structure.", "The crystal's strongest bonds, judged by their lengths, formed chains before its relaxation, and now form a three-dimensional network."]}, "run_times": {"this_property": ["r²SCAN single point, 2 runs (11 atoms): 13 s (36 k-points) and 46 s (147 k-points) on 4 vCPUs (Intel Xeon).", "r²SCAN single point with band energies (11 atoms, 36 k-points, bands at 90 k-points): 13 s on 16 vCPUs (Intel Xeon).", "r²SCAN single point with band energies (11 atoms, 36 k-points, bands at 54 k-points): 42 s on 4 vCPUs (Intel Xeon).", "r²SCAN+SOC single point with band energies (11 atoms, 36 k-points, with a search for the band edges over many further k-points): 69 s on 16 vCPUs (Intel Xeon).", "Together these used 29 vCPU-minutes."]}}